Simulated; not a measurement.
{"title": "In(CH₃)₃(g) → In(CH₃)₂* + CH₃*, at two atoms of one trimer (bare As and bare As) on InAs(111)B-2×2", "sort": "dissociative adsorption", "process": "epitaxy on InAs from the vapour, or its doping, pretreatment or contamination", "equation": "In(CH₃)₃(g) → In(CH₃)₂* + CH₃*", "surface": "InAs(111)B-2×2: one As trimer and one rest atom in each 2×2 unit. It is clean. The site is two atoms of one trimer (As and As), which are bare. In the equation, * marks a group on the surface.", "molecules": ["trimethylindium"], "series": [{"series": "dissociative adsorption, as the crystal changes (reaction: In(CH₃)₃(g) → In(CH₃)₂* + CH₃*; face: (111)B-2×2; cover of the other sites: none; at two atoms of one trimer (bare As and bare As))", "what_changes": "the crystal", "here": "InAs"}, {"series": "dissociative adsorption, as the face changes (reaction: In(CH₃)₃(g) → In(CH₃)₂* + CH₃*; crystal: InAs; cover of the other sites: none)", "what_changes": "the face", "here": "(111)B-2×2, at two atoms of one trimer (bare As and bare As)"}, {"series": "dissociative adsorption, as the reaction changes (crystal: InAs; face: (111)B-2×2; cover of the other sites: none; at two atoms of one trimer (bare As and bare As))", "what_changes": "the reaction", "here": "In(CH₃)₃(g) → In(CH₃)₂* + CH₃*"}], "method": {"slab": "The slab has 6 atomic layers, and was built at the bulk's r²SCAN+rVV10 lattice constants. Its lowest two layers are held, as is the underside's ending of H on three dangling bonds in four and AsH₃ on the fourth. The top's reconstruction and cover were chosen, and weren't tested against others. For this record DFT relaxed all but the 45 held atoms of the slab's 102 (In₃₆As₄₈H₁₈), in a periodic cell of 14.90 by 14.90 Å at 60° (1.92 nm²) that is 30 Å high.", "dft": "Plane-wave PAW DFT in our DFT code, with a cutoff of 510 eV (around which the plane waves fade out), a 2×2 mesh of k-points shifted from Γ by 0.5 and 0.5 of a step, Gaussian smearing of 0.02 eV and a dipole correction. Each gas is one molecule in a box, at the same cutoff. Structures were converged on r²SCAN+rVV10's own forces, to 0.03 eV/Å unless a doubt says otherwise, by our optimiser, in which a learned potential only chooses the next point. Each energy is then a single point with a search for lower electronic states, magnetic ones included. The values in HSE06-D3(BJ), rev-vdW-DF2, RPBE and ωB97M-V are such single points on r²SCAN+rVV10's structures, and not those methods' own minima or saddles. RPBE has no dispersion term, so can put a state that dispersion binds, as it does a large adsorbed molecule, far too high.", "search": "Paths were searched with the potential PET-MAD (PET-MAD-S 1.6, learned from r²SCAN without spin), with D3(BJ) added. From 2 choices of reacting atoms it relaxed 138 poses with the bonds half made, tried to climb from 23 of them to saddles, and drove the bonds from 10 other starts, and found 11 paths, repeats included. 3 of the lowest paths were then tried in DFT. The record gives one that runs downhill from the gas if there is one, and otherwise the lowest, preferring those without side reactions. Each saddle has a negative curvature in DFT, and was followed down on both sides. A lower path, or another reaction altogether, may exist. Any barrier between the gas and the path's start wasn't searched for in DFT. For the product, DFT also began from a like step's form, with this step's elements put in and relaxed on a learned potential.", "zero_point_terms": "They are harmonic, from the vibrations of 18 atoms at and around the reacting bonds, with all the others held. Each is for r²SCAN+rVV10's own states, and needn't suit a method whose value is between others.", "warnings": "The optimiser's points go through the program's interface for dynamics, which can warn of a trajectory's energy whenever the search jumps to an unrelated structure. A real change of electronic state at a given structure shows against its single point, and is then listed as a doubt."}, "known_errors": ["This sort of step missed our check against measurements. Against 3 measured activation energies of hydrides' and HCl's sticking on Si(001) and Ge(001), with zero-point terms added and the lowest of our mechanisms for each, r²SCAN+rVV10 was off by 0.33 eV on average (98% of their mean size), and too low in each. On the same structures the error was 0.26 eV (77%) in HSE06-D3(BJ), 0.21 eV (62%) in rev-vdW-DF2, 0.19 eV (57%) in RPBE. An apparent activation energy of sticking is only a rough measure of the saddle's energy from the gas.", "In 94 random steps of this kind, a second search with two to four times the tries found a path more than 0.1 eV lower, or one with no barrier, in 6, where barriers averaged 1.0 eV. Six slower ones hadn't ended, and neither search can find a mechanism that wasn't among its routes.", "On our structures, mostly of non-metals, VASP's single points repeated 133 of r²SCAN+rVV10's barriers to 0.008 eV on average (1% of their mean size), and 159 reaction energies to 0.012 eV (1%). A finer k-mesh moved such values by under 0.01 eV on average (under 1%), and by 0.17 eV at most.", "Energies are electronic ones, extrapolated to no smearing, with no zero-point, thermal or entropy terms and no spin–orbit coupling. They hold for this slab and coverage, and the slab's size wasn't varied for this case."], "doubts": ["Some of these results are doubtful; see the notes after them."], "reacting_bonds": {"site_and_mechanism": "In(CH₃)₂ goes to a surface As atom and CH₃ to the other", "bonds_to_form": ["In103–As98", "C104–As97"], "bonds_to_break": ["In103–C104"], "bonds_free_to_break_or_stay": ["As97–As98"]}, "outcome": "One saddle was found on the path.", "values": [{"quantity": "barrier", "definition": "The energy of the saddle less that of the path's start.", "eV": {"r²SCAN+rVV10": 1.14, "HSE06-D3(BJ)": 1.31, "rev-vdW-DF2": 1.04, "RPBE": 0.84, "ωB97M-V": 1.42}, "agreement": "The slab's 4 methods with dispersion span 0.38 eV, or 33% of r²SCAN+rVV10's value.", "zero_point_term_to_add_eV": {"r²SCAN+rVV10": 0.0}}, {"quantity": "saddle's energy from the gas", "definition": "The energy of the saddle less that of the reactants apart. It's negative where the saddle lies below the gas's level.", "eV": {"r²SCAN+rVV10": 0.46, "HSE06-D3(BJ)": 0.44, "rev-vdW-DF2": 0.48, "RPBE": 1.13, "ωB97M-V": 0.7}, "agreement": "The slab's 4 methods with dispersion agree on the sign, and span 0.26 eV, or 57% of r²SCAN+rVV10's value. RPBE, without dispersion, has the same sign as r²SCAN+rVV10.", "zero_point_term_to_add_eV": {"r²SCAN+rVV10": 0.04}}, {"quantity": "reverse barrier, with further reactions", "definition": "The energy of the saddle less that of the path's end. It isn't that of the equation as written, since other bonds have changed too (in the path's end, As4–As97 parted).", "eV": {"r²SCAN+rVV10": 0.98, "HSE06-D3(BJ)": 1.1, "rev-vdW-DF2": 0.85, "RPBE": 0.6, "ωB97M-V": 1.16}, "agreement": "The slab's 4 methods with dispersion span 0.31 eV, or 32% of r²SCAN+rVV10's value.", "zero_point_term_to_add_eV": {"r²SCAN+rVV10": -0.06}}, {"quantity": "largest rise", "definition": "Each method's own largest rise from one state to a later one, between the reactants and the products, among the states that it calculated. In r²SCAN+rVV10 it's from the path's start to the saddle.", "eV": {"r²SCAN+rVV10": 1.14, "HSE06-D3(BJ)": 1.31, "rev-vdW-DF2": 1.04, "RPBE": 1.13, "ωB97M-V": 1.42}, "agreement": "The slab's 4 methods with dispersion span 0.38 eV, or 33% of r²SCAN+rVV10's value.", "zero_point_term_to_add_eV": {"r²SCAN+rVV10": 0.0}}, {"quantity": "adsorption energy", "definition": "The energy of the path's start less that of the reactants apart. It's negative where the gas binds, before it reacts. Only places near the reacting sites were searched.", "eV": {"r²SCAN+rVV10": -0.68, "HSE06-D3(BJ)": -0.87, "rev-vdW-DF2": -0.56, "RPBE": 0.29, "ωB97M-V": -0.72}, "agreement": "The slab's 4 methods with dispersion agree on the sign, and span 0.31 eV, or 46% of r²SCAN+rVV10's value. RPBE, without dispersion, has the opposite sign to r²SCAN+rVV10.", "zero_point_term_to_add_eV": {"r²SCAN+rVV10": 0.04}}, {"quantity": "reaction energy, with further reactions", "definition": "The energy of the path's end less that of the reactants apart. It's negative where the step releases energy. The product is the minimum in which this path ends, and may not be the lowest. It isn't that of the equation as written, since other bonds have changed too (in the path's end, As4–As97 parted).", "eV": {"r²SCAN+rVV10": -0.51, "HSE06-D3(BJ)": -0.66, "rev-vdW-DF2": -0.37, "RPBE": 0.54, "ωB97M-V": -0.47}, "agreement": "The slab's 4 methods with dispersion agree on the sign, and span 0.29 eV, or 57% of r²SCAN+rVV10's value. RPBE, without dispersion, has the opposite sign to r²SCAN+rVV10.", "zero_point_term_to_add_eV": {"r²SCAN+rVV10": 0.1}}, {"quantity": "reaction energy to the lowest product found", "definition": "The same equation's energy, to the lowest product found, which DFT relaxed from a form that this or a like step had reached. This case's series take this value. Its route or site, before it relaxed: In(CH₃)₂ goes to a surface As atom and CH₃ to the other. In it As97 is bonded to As99, As4 and In103; As98 is bonded to C104, As6 and As99; In103 is bonded to C112, C108, As97 and As5; C104 is bonded to H106, H105, H107 and As98.", "eV": {"r²SCAN+rVV10": -1.44, "HSE06-D3(BJ)": -1.74, "rev-vdW-DF2": -1.15, "RPBE": -0.08, "ωB97M-V": -1.5}, "agreement": "The slab's 4 methods with dispersion agree on the sign, and span 0.59 eV, or 41% of r²SCAN+rVV10's value. RPBE, without dispersion, has the same sign as r²SCAN+rVV10."}], "rate_constants": {"about": "log₁₀ of rates in s⁻¹ over one saddle at one site, by harmonic transition-state theory. Each takes its method's energies, and r²SCAN+rVV10's quantum vibrations of the atoms that the zero-point terms cover, with those under 50 cm⁻¹ raised to that. The spread is that of the methods with dispersion. It isn't the whole error, since tunnelling, other paths, anharmonic motion and the other atoms' entropy are left out. None is given where a barrier is too low for the theory, or from a molecule that the method binds by under 3kT. They haven't been checked against measurements, and aren't rates of growth or etching.", "tables": [{"of": "From the gas over the saddle. It's for a free site and an ideal gas at 1 Torr, and holds while adsorbed molecules mostly desorb again. None is given where they would mostly fill the site.", "rates": [{"celsius": 400, "log10_per_second": {"r²SCAN+rVV10": -3.9, "HSE06-D3(BJ)": -3.7, "rev-vdW-DF2": -4.0, "RPBE": -8.9, "ωB97M-V": -5.7}, "spread_in_decades": 2.0}, {"celsius": 550, "log10_per_second": {"r²SCAN+rVV10": -3.1, "HSE06-D3(BJ)": -3.0, "rev-vdW-DF2": -3.2, "RPBE": -7.2, "ωB97M-V": -4.5}, "spread_in_decades": 1.5}, {"celsius": 700, "log10_per_second": {"r²SCAN+rVV10": -2.5, "HSE06-D3(BJ)": -2.4, "rev-vdW-DF2": -2.6, "RPBE": -6.0, "ωB97M-V": -3.7}, "spread_in_decades": 1.3}]}, {"of": "From the path's start over the saddle. The molecule can desorb instead, so this doesn't rank gases by how readily they react.", "rates": [{"celsius": 400, "log10_per_second": {"r²SCAN+rVV10": 3.9, "HSE06-D3(BJ)": 2.7, "rev-vdW-DF2": 4.7, "RPBE": null, "ωB97M-V": 1.8}, "spread_in_decades": 2.9}, {"celsius": 550, "log10_per_second": {"r²SCAN+rVV10": 5.5, "HSE06-D3(BJ)": 4.5, "rev-vdW-DF2": 6.1, "RPBE": null, "ωB97M-V": 3.7}, "spread_in_decades": 2.4}, {"celsius": 700, "log10_per_second": {"r²SCAN+rVV10": 6.5, "HSE06-D3(BJ)": 5.7, "rev-vdW-DF2": 7.1, "RPBE": null, "ωB97M-V": 5.1}, "spread_in_decades": 2.0}]}]}, "states": {"about": "All of these are r²SCAN+rVV10's, unless a key names another method. An atom's number is its place in the cell, and a bonded neighbour is any atom within about 1.3 times the sum of the covalent radii, which at a saddle can be a mere contact. Energies count from the surface before the step, with any arriving gas far away. An imaginary wavenumber is from DFT's curvature along a direction that the optimiser's model gave, so its size is a lower limit. Bader's charges are left out where their basins were doubtful, and on a slab with covalent bonds between like atoms, where their signs can mislead. Löwdin's are on another scale, and are too positive by the electrons that their orbitals miss, as their mean shows. A slab's gap and edges are those of the whole thin slab at its k-points, surface states and underside included, so they aren't the material's own. Those points omit Γ, so they can overstate even the slab's gap, and serve only to compare states. Where a molecule has no bound empty level, its LUMO is a state of its box. The dipole is the whole cell's, and is positive where its positive end is on top.", "in_order": [{"state": "the surface before the step", "is": "a minimum", "lengths_Å": {"As97–As98": 2.49}, "bonded_neighbours_Å": {"As97": "As4 2.45, As98 2.49, As99 2.50", "As98": "As6 2.45, As99 2.49, As97 2.49"}, "loewdin_charges_e": {"As97": 0.08, "As98": 0.08, "mean of all atoms": 0.03}, "gap_eV": {"r²SCAN+rVV10": 1.37, "HSE06-D3(BJ)": 1.68}, "band_edges_from_the_vacuum_eV": {"r²SCAN+rVV10": {"highest_filled": -5.44, "lowest_empty": -4.07}, "HSE06-D3(BJ)": {"highest_filled": -5.61, "lowest_empty": -3.93}}, "dipole_e_Å": -1.62}, {"state": "the arriving gas", "is": "a molecule of InC₃H₉", "lengths_Å": {"In103–C104": 2.17}, "bonded_neighbours_Å": {"In103": "C112 2.17, C108 2.17, C104 2.17", "C104": "H106 1.09, H107 1.09, H105 1.09, In103 2.17"}, "loewdin_charges_e": {"In103": 1.01, "C104": -0.81, "mean of all atoms": 0.03}, "homo_lumo_gap_eV": {"r²SCAN+rVV10": 4.76, "HSE06-D3(BJ)": 5.4}}, {"state": "the path's start", "is": "a minimum", "energy_eV": -0.68, "lengths_Å": {"In103–As98": 2.98, "C104–As97": 5.23, "In103–C104": 2.17, "As97–As98": 2.48}, "bonded_neighbours_Å": {"As97": "As4 2.44, As98 2.48, As99 2.51", "As98": "As6 2.44, As97 2.48, As99 2.49, In103 2.98", "In103": "C104 2.17, C108 2.17, C112 2.19, As98 2.98", "C104": "H107 1.09, H106 1.09, H105 1.09, In103 2.17"}, "loewdin_charges_e": {"As97": 0.08, "As98": 0.13, "In103": 0.82, "C104": -0.8, "mean of all atoms": 0.03}, "gap_eV": {"r²SCAN+rVV10": 1.37, "HSE06-D3(BJ)": 1.68}, "dipole_e_Å": -1.73}, {"state": "the saddle", "is": "a saddle", "energy_eV": 0.46, "lengths_Å": {"In103–As98": 2.8, "C104–As97": 2.43, "In103–C104": 2.49, "As97–As98": 2.55}, "angles_deg": {"C104–In103–As98": 87, "As97–As98–In103": 70, "In103–C104–As97": 78, "As98–As97–C104": 94}, "imaginary_wavenumber_per_cm": 160, "bonded_neighbours_Å": {"As97": "C104 2.43, As99 2.49, As98 2.55, As4 2.88, In103 3.08", "As98": "As6 2.42, As99 2.47, As97 2.55, In103 2.80", "In103": "C108 2.14, C112 2.15, C104 2.49, As98 2.80, As97 3.08", "C104": "H107 1.09, H106 1.09, H105 1.10, As97 2.43, In103 2.49"}, "loewdin_charges_e": {"As97": 0.24, "As98": 0.09, "In103": 0.86, "C104": -0.72, "mean of all atoms": 0.03}, "gap_eV": {"r²SCAN+rVV10": 1.38, "HSE06-D3(BJ)": 1.69}, "dipole_e_Å": -0.9}, {"state": "the path's end", "is": "a minimum", "energy_eV": -0.51, "lengths_Å": {"In103–As98": 2.9, "C104–As97": 2.0, "In103–C104": 4.36, "As97–As98": 2.44}, "bonded_neighbours_Å": {"As97": "C104 2.00, As98 2.44, As99 2.49", "As98": "As6 2.42, As97 2.44, As99 2.48, In103 2.90", "In103": "C112 2.13, C108 2.14, As98 2.90, As100 2.94", "C104": "H106 1.09, H107 1.09, H105 1.09, As97 2.00"}, "loewdin_charges_e": {"As97": 0.29, "As98": 0.09, "In103": 0.77, "C104": -0.63, "mean of all atoms": 0.03}, "gap_eV": {"r²SCAN+rVV10": 1.38, "HSE06-D3(BJ)": 1.69}, "dipole_e_Å": -0.74, "other_bonds_since_the_reactants": "As100–In103 formed, and As4–As97 parted"}]}, "structures": {"about": "Positions in Å of the reacting groups and the atoms that hold them, with the vacuum along +z. The slab is periodic in its plane, so two bonded atoms may be printed a cell apart. The minima and saddles are r²SCAN+rVV10's.", "the path's start": "As4 8.74 2.25 16.86; As6 12.29 4.29 16.85; As97 9.19 3.02 19.13; As98 11.34 4.26 19.09; As99 9.20 5.52 19.16; As100 16.71 7.39 19.18; In103 13.34 3.52 21.18; C104 12.53 4.75 22.78; H105 13.24 4.81 23.60; H106 12.33 5.76 22.42; H107 11.60 4.33 23.17; C108 13.07 1.37 21.16; H109 13.66 0.89 20.38; H110 13.36 0.96 22.13; H111 12.02 1.12 20.99; C112 14.80 4.47 19.85; H113 15.80 4.47 20.31; H114 14.87 3.97 18.88; H115 14.50 5.51 19.69", "the saddle": "As4 8.74 2.20 17.21; As6 12.32 4.32 16.81; As97 9.53 3.53 19.63; As98 11.62 4.89 19.06; As99 9.41 5.98 19.18; As100 16.65 7.37 19.14; In103 11.92 3.69 21.57; C104 9.52 4.21 21.97; H105 9.72 3.51 22.79; H106 9.76 5.23 22.26; H107 8.44 4.16 21.80; C108 12.27 1.59 21.32; H109 12.93 1.43 20.46; H110 12.74 1.17 22.21; H111 11.33 1.07 21.12; C112 12.63 5.37 22.71; H113 12.37 5.24 23.76; H114 13.71 5.45 22.61; H115 12.17 6.27 22.33", "the path's end": "As4 8.68 2.10 17.39; As6 12.33 4.37 16.85; As97 9.97 4.14 20.09; As98 11.90 5.24 19.07; As99 9.74 6.45 19.21; As100 16.49 7.38 18.98; In103 14.26 6.16 20.46; C104 10.38 4.81 21.93; H105 11.06 4.10 22.41; H106 10.82 5.81 21.93; H107 9.44 4.84 22.49; C108 15.16 4.23 20.29; H109 15.25 4.01 19.23; H110 16.16 4.23 20.74; H111 14.53 3.47 20.76; C112 13.54 7.89 21.48; H113 12.80 7.61 22.23; H114 14.38 8.41 21.97; H115 13.09 8.54 20.74"}, "notes_on_the_results": {"doubts": ["By the path's end, As4–As97 parted too. The equation doesn't show that, and the energies include it."]}, "run_times": ["relaxations with the learned potential PET-MAD and D3(BJ) (102 atoms): 26 s on 8 vCPUs (AMD EPYC).", "search for the step's paths with the learned potential PET-MAD and D3(BJ) (115 atoms): 4,504 s on 16 vCPUs (AMD EPYC).", "r²SCAN+rVV10 relaxation in our DFT code, with the learned potential PET-MAD choosing the steps, 8 runs (102 to 115 atoms): 94 to 597 s each on 16 vCPUs (AMD EPYC, AMD EPYC 9755, Intel Xeon).", "r²SCAN+rVV10 single point in our DFT code, with a search for lower electronic states, 11 runs (102 to 115 atoms): 210 to 791 s each on 16 vCPUs (AMD EPYC, AMD EPYC 9755, Intel Xeon, Intel Xeon 6975P-C).", "r²SCAN+rVV10 relaxation of a molecule in our DFT code, with the learned potential PET-MAD choosing the steps (13 atoms): 17 s on 8 vCPUs (AMD EPYC).", "r²SCAN+rVV10 single point of a molecule in our DFT code, with a search for lower electronic states (13 atoms): 26 s on 8 vCPUs (AMD EPYC).", "r²SCAN+rVV10 search for saddles and their ends in our DFT code, with the learned potential PET-MAD choosing the steps (115 atoms): 3,469 s on 16 vCPUs (AMD EPYC).", "rev-vdW-DF2 single point in our DFT code, with a search for lower electronic states, 2 runs (102 to 115 atoms): 129 to 466 s each on 16 vCPUs (AMD EPYC, AMD EPYC 9755).", "RPBE single point in our DFT code, with a search for lower electronic states, 2 runs (102 to 115 atoms): 130 to 391 s each on 16 vCPUs (AMD EPYC, AMD EPYC 9755).", "HSE06-D3(BJ) single point in our DFT code, with a search for lower electronic states (115 atoms): 49 s on one H100.", "ωB97M-V single point in our DFT code, with a search for lower electronic states (115 atoms): 146 s on one H100.", "rev-vdW-DF2 single point of a molecule in our DFT code, with a search for lower electronic states (13 atoms): 21 s on 8 vCPUs (AMD EPYC).", "RPBE single point of a molecule in our DFT code, with a search for lower electronic states (13 atoms): 12 s on 8 vCPUs (AMD EPYC).", "HSE06-D3(BJ) single point of a molecule in our DFT code, with a search for lower electronic states (13 atoms): 28 s on 8 vCPUs (AMD EPYC).", "ωB97M-V single point of a molecule in our DFT code, with a search for lower electronic states (13 atoms): 71 s on 8 vCPUs (AMD EPYC).", "HSE06-D3(BJ) single point in our DFT code, with a search for lower electronic states (102 atoms): 40 s on one H200.", "ωB97M-V single point in our DFT code, with a search for lower electronic states (102 atoms): 136 s on one H200.", "rev-vdW-DF2 single points on 3 structures in our DFT code, with a search for lower electronic states (115 atoms): 2,129 s on 16 vCPUs (Intel Xeon).", "RPBE single points on 3 structures in our DFT code, with a search for lower electronic states (115 atoms): 1,021 s on 16 vCPUs (Intel Xeon).", "HSE06-D3(BJ) single points on 3 structures in our DFT code, with a search for lower electronic states (115 atoms): 140 s on one H100.", "ωB97M-V single points on 3 structures in our DFT code, with a search for lower electronic states (115 atoms): 445 s on one H100.", "r²SCAN+rVV10 force constants by finite differences in our DFT code, 4 runs (102 to 115 atoms): 700 to 3,854 s each on 16 vCPUs (AMD EPYC).", "r²SCAN+rVV10 force constants by finite differences in our DFT code (13 atoms): 400 s on 8 vCPUs (AMD EPYC).", "search for the lowest product with the learned potential PET-MAD and D3(BJ) (115 atoms): 514 s on 16 vCPUs (AMD EPYC)."]}